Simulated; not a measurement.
{"formula": "KPbIF2", "space_group": "Cmcm", "property": "electric field gradients and quadrupole couplings", "method": {"name": "r²SCAN", "program": "dft", "known_error": "In our tests on 74 crystals, 83 quadrupole couplings of various elements lay typically 10% from the measured ones, and within 25% four times in five, though small ones can be far off."}, "notes": ["The gradients are for atoms at rest. Vzz is the tensor's principal value of largest size. A coupling is the size of eQVzz/h, for the isotope's tabulated quadrupole moment Q (Stone, IAEA, INDC(NDS)-0833, 2021).", "Spin–orbit coupling is left out, which can move the gradients at and beside Pb and I. In our tests it moved some heavy elements' by next to nothing, and Bi's in Bi₂Se₃ by over half.", "We haven't compared a gradient at Pb with measurement, so the known error doesn't cover it.", "The remaining notes are on the crystal's structure and ground state.", "Without spin–orbit coupling, the gap in r²SCAN of a halide of Tl or Pb is typically about 10% too narrow.", "With spin–orbit coupling a gap in r²SCAN is usually too narrow, so it needn't be nearer the real one than the gap without."], "structure": {"cell": {"a": 6.23, "b": 13.409, "c": 5.973}, "sites": [["K", "4c", 0, 0.0965, 0.25], ["Pb", "4c", 0, 0.4055, 0.25], ["I", "4c", 0, 0.7571, 0.25], ["F", "8e", 0.2827, 0, 0]], "relaxed_in": "r²SCAN", "starting_structure": "a calculated one from the Open Quantum Materials Database"}, "values": {"sites": {"K": {"Vzz_1e21_V_per_m2": 1.38, "asymmetry": 0.47, "isotope": "39K", "quadrupole_coupling_size_MHz": 2.02, "highest_NQR_line_MHz": 1.05}, "Pb": {"Vzz_1e21_V_per_m2": 5.34, "asymmetry": 0.75}, "I": {"Vzz_1e21_V_per_m2": -1.46, "asymmetry": 0.41, "Vzz_axis": "along c", "isotope": "127I", "quadrupole_coupling_size_MHz": 24.3, "highest_NQR_line_MHz": 7.08}, "F": {"Vzz_1e21_V_per_m2": 4.54, "asymmetry": 0.67}}}, "ground_state": {"method": "r²SCAN", "program": "dft", "energy_above_hull_meV_per_atom": 0, "magnetic_order": "none"}, "notes_on_the_results": {"notes": ["By Löwdin's projections, I's p orbital along the axis of Vzz holds 1.86 electrons, and the two across it 1.85 each on average. These counts move charge from anions to cations, so they compare only between sites with like neighbours, and to about 0.03 electron. In our tests an imbalance of under 0.2 electron followed the gradient poorly."]}, "run_times": {"this_property": ["r²SCAN single point with electric field gradients (10 atoms, 160 k-points): 12 s on 4 vCPUs (Intel Xeon).", "r²SCAN single point (10 atoms, 160 k-points): 15 s on 4 vCPUs (Intel Xeon).", "Together these used 1.8 vCPU-minutes."]}}